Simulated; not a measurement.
{"formula": "YNi3AlB", "space_group": "P6/mmm", "property": "Bader charges", "method": {"name": "r²SCAN, with Bader's analysis of the density", "program": "our DFT code", "known_error": "In our tests on over 100 crystals, our DFT code's and VASP's mean charges of an element differed by 0.01 e in the median, and by about 0.3 e at most, in perchlorates, where our DFT code's match a calculation with all the electrons."}, "notes": ["Sites are numbered by element in the order of the structure's list, and are given only where an element's atoms differ by 0.05 e or more.", "A Bader charge is not an oxidation state: in a salt it's usually smaller, and in an alloy it also counts how the atoms share the space.", "Our own script averages the atoms' charges, and gives any maximum of the density on a bond between two like atoms of a non-metal or metalloid to those atoms.", "Electrons between the atoms, as in an electride, count as an atom's unless the density has a maximum there."], "values": {"mean_charges_e": {"Y": 1.67, "Ni": -0.9, "Al": 1.4, "B": -0.35}, "charges_of_unlike_sites_e": {"Y1": 1.62, "Y2": 1.71}, "mean_basin_volumes_Å3": {"Y": 14.5, "Ni": 15.4, "Al": 8.5, "B": 8.0}}, "structure": {"cell": {"a": 5.182, "c": 6.643}, "sites": [["Y", "1a", 0, 0, 0], ["Y", "1b", 0, 0, 0.5], ["Ni", "6i", 0.5, 0, 0.2965], ["Al", "2c", "1/3", "2/3", 0], ["B", "2d", "1/3", "2/3", 0.5]], "relaxed_in": "r²SCAN", "starting_structure": "a calculated one, made by putting other elements into a structure from the Materials Project or the Crystallography Open Database and relaxing it with the learned potential PET-OMat"}, "ground_state": {"method": "r²SCAN", "program": "our DFT code", "energy_above_hull_meV_per_atom": 0, "magnetic_order": "none"}, "run_times": {"this_property": ["Our DFT code, r²SCAN single point with Bader charges (12 atoms, 800 k-points): 29 s on 4 vCPUs (AMD EPYC)."]}}